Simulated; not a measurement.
{"formula": "KCeSiS4", "space_group": "P2_1/m", "property": "vacancy", "of": {"defect": "K vacancy", "charge": 0}, "method": {"name": "r²SCAN+rVV10 supercell, relaxed in a fixed cell", "program": "dft", "known_error": "In 25 pure metals the vacancy's energy was 0.3 eV from the measured one on average and up to 1.1 eV off, and five vacancies other than O's in compounds with a gap were 0.2 to 1.1 eV too low; no alloy or metallic compound was checked, and of magnetic compounds only two oxides, whose O vacancies were 0.3 and 0.9 eV too high."}, "notes": ["Only the neutral defect was calculated, though in a crystal with a gap a charged one may cost less.", "The remaining notes are on the crystal's structure and ground state.", "r²SCAN leaves the 4f electron of trivalent Ce at the Fermi level, which can make an insulator a metal. A partly filled 4f shell has several states in r²SCAN, and a calculation can end in one that is up to 0.1 eV per atom above the lowest.", "r²SCAN+rVV10 can choose the wrong magnetic order, or give one to a crystal that really has none."], "caution": "The crystal's structure or ground state is in some doubt; see the notes after the results.", "values": {"formation_energy_with_its_atom_put_in_its_element_eV": null, "element_as": null, "change_of_net_moment_muB": null}, "structure": {"cell": {"a": 6.53, "b": 6.539, "c": 8.581, "beta": 107.59}, "sites": [["K", "2e", 0.2251, 0.25, 0.4336], ["Ce", "2e", 0.2651, 0.25, 0.9468], ["Si", "2e", 0.7112, 0.25, 0.8116], ["S", "2e", 0.8952, 0.25, 0.064], ["S", "2e", 0.9071, 0.25, 0.6575], ["S", "4f", 0.501, 0.0029, 0.2288]], "relaxed_in": "r²SCAN+rVV10", "starting_structure": "a measured one from the Crystallography Open Database"}, "ground_state": {"method": "r²SCAN+rVV10", "program": "dft", "energy_above_hull_meV_per_atom": 0, "magnetic_order": "ferromagnetic", "kind_of_order_is_decided_in_this_method": false}, "notes_on_the_results": {"notes": ["Its energy isn't settled. Its run on the final, finer k-points didn't finish, which leaves only its energy on the relaxation's. In a supercell of 84 atoms that repeats every 13.1 Å, the calculation gave 2.89 eV for the vacancy, against bcc K (space group Im-3m). That is after 0.25 eV was taken off, by an estimate, for electrons or holes that crowd the bands. The cell's net moment changed by −1.00 μB. A lone vacancy's energy in this crystal may be very different, so nothing here counts as a value. A learned potential (PET-OMat) gave DFT its first guess.", "The remaining notes are on the crystal's structure and ground state.", "The magnetic order is undecided, since the lowest states are too close to rank with confidence.", "Beside the open 4f shell of trivalent Ce, the gap in r²SCAN+rVV10 usually opens at the 4f levels, and one of this size was typically a third of HSE06's in our tests."]}, "run_times": {"this_property": ["The learned potential PET-OMat, relaxations of a supercell with a vacancy (83 atoms, 1 defect position): 82 s on 16 vCPUs (AMD EPYC).", "r²SCAN+rVV10 relaxation in a fixed cell, with its SCF unconverged, 3 runs (9 k-points, spin-polarised): from 27 min (84 atoms) to 36 min (83 atoms) on 16 vCPUs (AMD EPYC), summing to 95 min.", "r²SCAN+rVV10 relaxation in a fixed cell, 3 runs (9 k-points, spin-polarised): from 1.7 h (84 atoms, 5 steps) to 2.4 h (83 atoms, 5 steps) on 32 vCPUs, summing to 6.1 h.", "r²SCAN+rVV10 single point, with its SCF unconverged, 4 runs (spin-polarised): from 23 min (83 atoms, 9 k-points) to 48 min (83 atoms, 24 k-points) on 16 vCPUs (AMD EPYC), summing to 2.1 h.", "r²SCAN+rVV10 single point, 3 runs (9 k-points, spin-polarised): from 54 min (84 atoms) to 82 min (83 atoms) on 32 vCPUs, summing to 3.6 h.", "r²SCAN+rVV10 single point, 2 runs (14 atoms, spin-polarised): 39 s (54 k-points) and 73 s (144 k-points) on 16 vCPUs (AMD EPYC).", "r²SCAN+rVV10 single point, unfinished (83 atoms, 24 k-points, spin-polarised): 5.0 h on 32 vCPUs (Intel Xeon).", "Together these used 531 vCPU-hours.", "Its runs, timed or not, include those on the perfect crystal, but not any shared ones behind its element's energy."]}}